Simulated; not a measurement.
{"formula": "Mg3Zr5", "space_group": "Pmm2", "property": "electric field gradients and quadrupole couplings", "method": {"name": "r²SCAN", "program": "dft", "known_error": "In our tests on 74 crystals, 83 quadrupole couplings of various elements lay typically 10% from the measured ones, and within 25% four times in five, though small ones can be far off."}, "notes": ["The gradients are for atoms at rest. Vzz is the tensor's principal value of largest size. A coupling is the size of eQVzz/h, for the isotope's tabulated quadrupole moment Q (Stone, IAEA, INDC(NDS)-0833, 2021). A site's number counts its element's sites in the structure's order."], "caution": "Some of these results are doubtful; see the notes after them.", "values": {"sites": {"Mg1": {"Vzz_1e21_V_per_m2": -0.87, "asymmetry": 0.77, "Vzz_axis": "along b (towards a neighbouring Zr)", "isotope": "25Mg", "quadrupole_coupling_size_MHz": 4.21, "highest_NQR_line_MHz": 1.16}, "Mg2": {"Vzz_1e21_V_per_m2": -0.72, "asymmetry": 0.62, "Vzz_axis": "at 70° to its shortest bond (to Mg)", "isotope": "25Mg", "quadrupole_coupling_size_MHz": 3.45, "highest_NQR_line_MHz": 0.972}, "Zr1": {"Vzz_1e21_V_per_m2": 1.37, "asymmetry": 0.24, "isotope": "91Zr", "quadrupole_coupling_size_MHz": 5.84, "highest_NQR_line_MHz": 1.73}, "Zr2": {"Vzz_1e21_V_per_m2": -1.95, "asymmetry": 0.66, "isotope": "91Zr", "quadrupole_coupling_size_MHz": 8.29, "highest_NQR_line_MHz": 2.32}, "Zr3": {"Vzz_1e21_V_per_m2": -4.49, "asymmetry": 0.01, "isotope": "91Zr", "quadrupole_coupling_size_MHz": 19.1, "highest_NQR_line_MHz": 5.73}, "Zr4": {"Vzz_1e21_V_per_m2": 1.56, "asymmetry": 0.17, "isotope": "91Zr", "quadrupole_coupling_size_MHz": 6.64, "highest_NQR_line_MHz": 1.98}}}, "structure": {"cell": {"a": 3.195, "b": 6.403, "c": 8.989}, "sites": [["Mg", "1a", 0, 0, 0], ["Mg", "2h", 0.5, 0.2521, 0.2391], ["Zr", "1a", 0, 0, 0.4948], ["Zr", "1b", 0, 0.5, 0.4987], ["Zr", "1b", 0, 0.5, 0.9853], ["Zr", "2h", 0.5, 0.2534, 0.7436]], "relaxed_in": "r²SCAN", "starting_structure": "a calculated one from the Alexandria database"}, "ground_state": {"method": "r²SCAN", "program": "dft", "energy_above_hull_meV_per_atom": 54, "magnetic_order": "none"}, "notes_on_the_results": {"notes": ["At Zr1, Zr2, Zr3 and Zr4, a coarser mesh of k-points may change the gradient by up to a quarter, or by 0.04 × 10²¹ V/m² where it is small."]}, "run_times": {"this_property": ["r²SCAN single point with electric field gradients, 2 runs (8 atoms): 13 s (980 k-points) and 25 s (2,240 k-points) on 16 vCPUs (AMD EPYC)."]}}